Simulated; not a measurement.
{"title": "Diffusion of Ag through Hf, by vacancies", "series": ["Ag in elemental metals, on the host's site", "Guests in Hf, on the host's site"], "method": "Plane-wave PAW DFT in our DFT code, in a neutral periodic cell of the ideal crystal, of fixed size, at 0 K, with no zero-point energy or spin–orbit coupling. The learned potential PET-MAD-S 1.6 proposed starting structures, and gives none of the values. r²SCAN relaxed them with quicker settings: a 2×2×2 k-mesh, a smearing of 0.2 eV, coarser grids, larger cores for a host's late metals, and plane waves that fade out around 390 eV. r²SCAN's energies are single points at those structures, on a 5×5×5 mesh (interpolated from a coarser one) with that cutoff at 450 eV and a search for lower electronic and magnetic states, and are extrapolated from a smearing of 0.1 eV to none. PBEsol, RPBE and optB86b-vdW gave single points on the coarse mesh, with spin only where r²SCAN has moments and with those structures stretched to each one's own lattice, and take r²SCAN's correction for the mesh.", "search": "The potential found 7 forms and tried 27 paths between them. r²SCAN then made 8 relaxations, screened the saddles that could matter by single points, and made 10 climbing-image elastic bands, from bent starts. No saddle's vibrations were calculated. The search allows one vacancy, within 5.7 Å of the guest, and at most one host atom on a wrong site, so it leaves out clusters of vacancies. This is diffusion through the perfect lattice, while in a real film grain boundaries are often much faster.", "definitions": "The migration barrier is the highest saddle of the lowest path found on which the guest can travel without end, over the defect's lowest form. The pair has to travel as a whole, so the vacancy must also get round the guest, or leave it and come back. A binding energy is positive where the two attract. The activation energies are the highest saddle over the lone guest on its site, with and without the cost of making the vacancy, and hold at low temperature while few guests are paired. But where a vacancy costs less than the binding energy, most guests on these sites are paired in equilibrium, so the one with equilibrium vacancies counts from the pair, and equals the migration barrier. Clusters aren't allowed for. A guest that prefers another sort of site has to pay that difference too. A removed host atom joins the host. A relaxation volume is by how much the defect would swell the crystal at a fixed shape (which the bulk modulus also assumes), and directions are on the conventional cell's three axes.", "known_errors": "Against measurements, the main method's activation energies were 7% off on average (0.23 eV, and at worst 32% too low, for Pt in Pt) for self-diffusion in 9 metals, and 6% off on average (0.22 eV, and at worst 17% too high, for Al in Zr) for 14 solutes in Ni, W, Ti and Zr. Differences between guests in one host were off by 0.28 eV, which is 74% of their mean size, and 10 of the 11 over 0.3 eV had the right sign. That misses our mark for the differences. The barrier wasn't checked apart from the other terms. In tests, a final mesh 1.6 times as dense moved 9 barriers by 0.01 eV on average (0.4% of their size, and 0.03 eV at most), and 21 vacancies' formation energies by 0.03 eV on average (1.4% of their size, and 0.13 eV at most). Cells of twice the size moved 14 barriers by 0.09 eV on average (3.0% of their size, and 0.39 eV at most), and 12 vacancies' formation energies by 0.07 eV on average (2.3% of their size, and 0.29 eV at most). VASP in our DFT code's place moved 7 barriers by 0.01 eV on average (0.3% of their size, and 0.02 eV at most), and 4 vacancies' formation energies by 0.01 eV on average (0.3% of their size, and 0.02 eV at most). The search can miss a lower path or form. Of 53 routes that a test searched again, twice as hard and with other potentials, 4 ended with a saddle or a resting form over 0.1 eV lower, and 2 with one that much higher, by up to 23% of the barrier. Binding energies are less sure in proportion. The denser mesh moved 7 of them by 0.03 eV on average (9% of their size, and 0.06 eV at most), and the larger cells moved 10 by 0.04 eV (10%, and 0.14 eV at most).", "host": {"name": "Hf", "structure": "hexagonal close-packed", "space_group": "P6_3/mmc (194)", "r²SCAN lattice constants, Å": [3.199, 3.199, 5.047], "r²SCAN bulk modulus, GPa": 110, "supercell": "96 sites, at least 12.79 Å from their images"}, "values": {"migration barrier, eV": {"r²SCAN": 0.95, "PBEsol": 0.84, "RPBE": 0.88, "optB86b-vdW": 0.86}, "vacancy's formation energy, eV": {"r²SCAN": 2.52, "PBEsol": 2.35, "RPBE": 2.24, "optB86b-vdW": 2.32}, "activation energy with equilibrium vacancies, eV": {"r²SCAN": 3.38, "PBEsol": 3.13, "RPBE": 3.04, "optB86b-vdW": 3.12}, "binding energy of the lowest pair, eV": {"r²SCAN": 0.09, "PBEsol": 0.07, "RPBE": 0.08, "optB86b-vdW": 0.07}, "activation energy at a fixed concentration of vacancies, eV": {"r²SCAN": 0.85, "PBEsol": 0.78, "RPBE": 0.8, "optB86b-vdW": 0.79}, "r²SCAN binding energy of a pair 5.5 Å apart, partly with the quicker settings, eV": -0.04, "the path's highest hop that moves the guest": {"in which": "the guest moves 3.14 Å", "its top over the lowest pair, eV": {"r²SCAN": 0.82, "PBEsol": 0.8, "RPBE": 0.69, "optB86b-vdW": 0.76}}, "directions": "That barrier is for travel within the (0 0 1) plane or any equivalent. A vacancy that goes further than 5.7 Å from the guest wasn't tried, and might open more directions at that barrier.", "migration barrier in all three dimensions (an upper bound), eV": {"r²SCAN": 1.04, "PBEsol": 0.98, "RPBE": 0.88, "optB86b-vdW": 0.93}, "agreement": "r²SCAN, PBEsol, RPBE and optB86b-vdW put the migration barrier from 0.84 to 0.95 eV, a spread of 12% of r²SCAN's value."}, "rates": {"about": "Each is log₁₀ of a rate in s⁻¹, as ν exp(−E/kT) with that functional's energy. ν is 1.6 THz, the frequency in a sine-shaped well of the limiting hop's r²SCAN height, length and mass. That leaves out the entropy and the number of equivalent hops, which can add two or more decades, and an error of 0.1 eV is 0.75 decades at 400 °C.", "one pair's passages over the highest saddle": {"100 °C": {"r²SCAN": -0.6, "PBEsol": 0.8, "RPBE": 0.3, "optB86b-vdW": 0.6}, "400 °C": {"r²SCAN": 5.1, "PBEsol": 5.9, "RPBE": 5.6, "optB86b-vdW": 5.8}, "800 °C": {"r²SCAN": 7.8, "PBEsol": 8.2, "RPBE": 8.1, "optB86b-vdW": 8.2}}, "one guest atom's, with equilibrium vacancies": {"100 °C": {"r²SCAN": -33.4, "PBEsol": -30.1, "RPBE": -28.9, "optB86b-vdW": -29.9}, "400 °C": {"r²SCAN": -13.1, "PBEsol": -11.2, "RPBE": -10.6, "optB86b-vdW": -11.1}, "800 °C": {"r²SCAN": -3.6, "PBEsol": -2.5, "RPBE": -2.1, "optB86b-vdW": -2.4}}}, "the lowest form, in r²SCAN": {"form": "The guest is on a site of Hf, 0.04 Å from its centre. Empty site: Hf (3.1 Å from the guest).", "guest's nearest atoms' distances, Å": {"Hf": [3.06, 3.06, 3.11, 3.13, 3.13, 3.13, 3.13, 3.19, 3.19, 3.22, 3.22]}, "guest's moment, μB": 0.01, "relaxation volume, Å³": -13.7, "atoms around the guest (x y z from it, Å)": "Hf -1.54 -0.97 2.46; Hf 0.07 1.81 2.47; Hf 1.60 -0.93 -2.50; Hf 3.13 0.05 0.02; Hf 1.52 -2.74 0.02; Hf 0.00 1.84 -2.54; Hf -1.60 -0.92 -2.54; Hf -1.63 2.74 -0.02; Hf -3.19 0.04 -0.02; Hf 1.63 2.77 -0.05; Hf -1.58 -2.80 -0.05"}, "the highest saddle, in r²SCAN": {"on a hop in which": "an atom of Hf moves 3.07 Å", "that atom's nearest atoms' distances, Å": {"Ag": [2.78], "Hf": [2.92, 2.93, 3.07, 3.33, 3.37, 3.58]}, "guest's nearest atoms' distances, Å": {"Hf": [2.78, 2.99, 3.02, 3.03, 3.03, 3.03, 3.12, 3.19, 3.2, 3.2, 3.45]}, "guest's moment, μB": 0.0, "relaxation volume, Å³": -14.3, "atoms around the guest (x y z from it, Å)": "Hf 2.39 -0.46 1.35; Hf -1.39 -1.03 -2.44; Hf -1.26 -0.99 2.56; Hf 0.20 1.76 -2.46; Hf -3.03 -0.04 0.10; Hf -1.43 2.68 0.11; Hf 1.80 -1.00 -2.35; Hf -1.37 -2.88 0.07; Hf 1.82 2.63 0.13; Hf 0.30 1.79 2.64; Hf 1.73 -2.98 0.02"}, "path": {"about": "Energies here are r²SCAN's with the quicker settings, over form A, which is the lowest with the final ones. These hops can be repeated without end, and each round advances the guest by 2.77 Å along [2 1 0] on average.", "forms": {"A": {"energy, eV": 0.0, "form": "The guest is on a site of Hf, 0.04 Å from its centre. Empty site: Hf (3.1 Å from the guest)."}, "B": {"energy, eV": 0.1, "form": "The guest is on a site of Hf, 0.05 Å from its centre. Empty site: Hf (3.2 Å from the guest)."}}, "hops": [{"from": "A", "to": "B", "in which": "an atom of Hf moves 3.07 Å", "top, eV": 0.92}, {"from": "B", "to": "B", "in which": "the guest moves 3.14 Å", "top, eV": 0.83}, {"from": "B", "to": "A", "in which": "an atom of Hf moves 3.07 Å", "top, eV": 0.92}, {"from": "A", "to": "A", "in which": "an atom of Hf moves 3.06 Å", "top, eV": 0.81}]}, "run_times": ["r²SCAN relaxation of the perfect supercell, in our DFT code (96 atoms): 105 s on 16 vCPUs (AMD EPYC).", "r²SCAN single points at the full cutoff, on the fine mesh with a search for lower electronic states, and on the coarse mesh, in our DFT code, 9 runs (95 to 96 atoms): 726 to 5,835 s each on 32 vCPUs (AMD EPYC, Intel Xeon).", "single points in PBEsol, RPBE, optB86b-vdW, in our DFT code, 4 runs (95 to 96 atoms): 351 to 12,232 s each on 8 vCPUs (AMD EPYC, AMD EPYC 9755, Intel Xeon).", "relaxations of a reference crystal or molecule in each functional, in our DFT code, 4 runs (1 to 2 atoms): 9 to 24 s each on 8 vCPUs (AMD EPYC, Intel Xeon).", "a search for forms and paths with the learned potential PET-MAD-S 1.6, which only proposes structures (95 atoms): 216 s on 8 vCPUs (AMD EPYC).", "a stretch of the search for the lowest path, which is many r²SCAN relaxations and elastic bands, in our DFT code, 4 runs (95 atoms): 2 to 2,857 s each on 16 vCPUs (AMD EPYC, Intel Xeon).", "a search for single sites' forms with the learned potential PET-MAD-S 1.6, which only proposes structures, 2 runs (95 to 96 atoms): 50 to 109 s each on 4 vCPUs (AMD EPYC, Intel Xeon).", "r²SCAN relaxations of one site, in our DFT code, 2 runs (95 to 96 atoms): 242 to 364 s each on 8 vCPUs (AMD EPYC)."]}